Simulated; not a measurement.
{"material": "amorphous Mg₀.₆Nb₀.₄O₁.₆ on GaN", "family": "amorphous insulators on GaN and silicon carbide", "design": {"channel": "GaN", "host": "Mg", "guest": "Nb", "share": 0.4, "nitrogen": 0}, "what": "one cell of amorphous Mg₀.₆Nb₀.₄O₁.₆", "formula": "Mg27Nb18O72", "method": "Quenched from the melt with the learned potential PET-MAD, which also gave the vibrations, and relaxed with its cell in r²SCAN (our DFT code). The gap with vibrations is from one snapshot, so its difference from the gap at rest is noisy. A gap is at Γ. It passes over one filled level for every 20 anions, and up to as many empty ones that are spread over fewer than ten atoms. The optical permittivity is from r²SCAN in VASP.", "check_against_measurements": {"summary": "Barriers for holes were compared with 18 photoemission values from three groups, mostly of simple oxides on GaN. A change of insulator within one group's values was 0.63 eV off, against 1.03 eV for predicting no change, but among the metal oxides alone it was hardly better than predicting no change. Barriers for electrons failed the same check (1.6 eV off, no better than no change), and oxynitrides, the interface's own dipole and the other properties are unchecked.", "properties": {"barrier for holes": {"bar": "missed, with an error in a change of 0.63 eV, where 0.5 was allowed and predicting no change gives 1.03", "least_change_taken_as_resolved": "0.65 eV"}}, "failed": {"barrier for electrons": "an error in a change of 1.63 eV, against a bar of 0.50 and 1.60 for predicting no change"}}, "known_limit": "Against 12 measured cases on GaN and SiC, ten of this method's conduction edges were within about 0.8 eV, as often high as low. MgO's was about 3 eV too low, and that of an oxide of Al and Ti 1.5 eV too high. So a change in the barrier for electrons between insulators was no better than predicting none.", "caveats": ["By our own rule, a cell is partly crystallised if its cations' strongest Bragg peak is over half a perfect crystal's. Glassy ones have 0.15 to 0.4 of it, and some lie between.", "The hybrid's gaps of these glasses can miss those of real films by about 2 eV either way. Silica's is 9.9 eV against a measured 8.9 (Afanas'ev and Stesmans, 2000), and MgO's barriers on GaN are 2.3 eV for holes and 0.1 for electrons, against a measured 1.2 and 2.8 (Supardan and colleagues, 2019)."], "quench_ps": 14.7, "partly_crystallised": false, "density_g_cm3": 3.941, "optical_permittivity_zz": 3.617, "gap_ev": {"r2scan": 3.833, "hse06": 4.925, "dielectric_dependent_pbe0": 5.947, "dielectric_dependent_pbe0_with_vibrations": 5.612}, "cations": {"Mg": {"anions_around": 4.926, "median_bond_angstrom": 2.046}, "Nb": {"anions_around": 5.778, "median_bond_angstrom": 1.967}}, "largest_force_left_ev_angstrom": 0.029, "structure_from_learned_potential": {"lattice_angstrom": [[11.383, 0.0, 0.0], [0.0, 11.383, 0.0], [0.0, 0.0, 11.383]], "sites_fractional": [["O", 0.278, 0.5349, 0.3524], ["Mg", 0.9506, 0.1196, 0.2322], ["O", 0.6482, 0.133, 0.7245], ["O", 0.8691, 0.9374, 0.9226], ["Mg", 0.7342, 0.0442, 0.5981], ["O", 0.9606, 0.9479, 0.1791], ["Mg", 0.7317, 0.2286, 0.1037], ["O", 0.126, 0.9478, 0.3492], ["O", 0.3217, 0.1219, 0.0141], ["Mg", 0.1653, 0.6794, 0.3642], ["O", 0.4804, 0.2805, 0.8933], ["O", 0.9732, 0.954, 0.5398], ["O", 0.1544, 0.6484, 0.9072], ["O", 0.6502, 0.9572, 0.4532], ["O", 0.9647, 0.7274, 0.0238], ["O", 0.7512, 0.201, 0.9373], ["O", 0.244, 0.3358, 0.8227], ["O", 0.7866, 0.5286, 0.0177], ["Mg", 0.9415, 0.4666, 0.6909], ["Mg", 0.6977, 0.7565, 0.2688], ["O", 0.564, 0.5807, 0.7673], ["O", 0.3579, 0.4772, 0.9492], ["O", 0.1914, 0.6879, 0.5359], ["O", 0.1176, 0.3603, 0.3147], ["O", 0.3719, 0.1064, 0.7327], ["Mg", 0.317, 0.2684, 0.6793], ["Nb", 0.8826, 0.8636, 0.0633], ["O", 0.2524, 0.3672, 0.5496], ["Mg", 0.5916, 0.8209, 0.0006], ["Mg", 0.4444, 0.8439, 0.2674], ["O", 0.5619, 0.7486, 0.3758], ["Nb", 0.6333, 0.7773, 0.5324], ["O", 0.4967, 0.5282, 0.2198], ["Mg", 0.9645, 0.4332, 0.2537], ["Nb", 0.8542, 0.5973, 0.4127], ["O", 0.676, 0.622, 0.5446], ["O", 0.44, 0.7278, 0.9319], ["Mg", 0.8963, 0.8068, 0.5696], ["O", 0.1405, 0.9014, 0.0159], ["Nb", 0.8399, 0.2827, 0.5113], ["O", 0.6588, 0.3538, 0.1968], ["O", 0.9006, 0.3233, 0.7843], ["O", 0.524, 0.4258, 0.4121], ["Nb", 0.2544, 0.9942, 0.7076], ["O", 0.806, 0.765, 0.4191], ["Nb", 0.2033, 0.5029, 0.8341], ["O", 0.9219, 0.6186, 0.5689], ["Mg", 0.3238, 0.7973, 0.5355], ["O", 0.4646, 0.3725, 0.6762], ["Mg", 0.6711, 0.5154, 0.1456], ["Mg", 0.3317, 0.2971, 0.9828], ["O", 0.7679, 0.1053, 0.2278], ["O", 0.7386, 0.3692, 0.6013], ["O", 0.2932, 0.8414, 0.7484], ["O", 0.9894, 0.1648, 0.4093], ["Nb", 0.1345, 0.2945, 0.4661], ["Mg", 0.828, 0.8246, 0.7971], ["O", 0.8526, 0.412, 0.3944], ["O", 0.362, 0.3254, 0.2123], ["O", 0.7555, 0.5954, 0.2719], ["O", 0.2846, 0.6016, 0.1224], ["O", 0.3416, 0.7506, 0.365], ["Mg", 0.225, 0.4555, 0.2006], ["Nb", 0.4823, 0.4341, 0.826], ["O", 0.0454, 0.5004, 0.1164], ["O", 0.7466, 0.8609, 0.6422], ["O", 0.1378, 0.7662, 0.2158], ["Nb", 0.71, 0.5757, 0.8752], ["O", 0.2189, 0.1675, 0.4006], ["O", 0.2397, 0.9528, 0.5466], ["Mg", 0.0121, 0.1834, 0.7436], ["Mg", 0.4314, 0.7114, 0.7609], ["Mg", 0.2232, 0.215, 0.2315], ["O", 0.548, 0.9757, 0.2307], ["O", 0.1144, 0.5175, 0.6944], ["O", 0.8606, 0.1614, 0.6475], ["O", 0.5276, 0.1875, 0.3544], ["O", 0.9217, 0.2856, 0.1399], ["O", 0.5259, 0.9831, 0.96], ["Mg", 0.5772, 0.4751, 0.5777], ["Nb", 0.7511, 0.257, 0.7883], ["Mg", 0.5168, 0.119, 0.8316], ["Nb", 0.1576, 0.9248, 0.1808], ["O", 0.3349, 0.5617, 0.7447], ["O", 0.7013, 0.7424, 0.8881], ["O", 0.1195, 0.0991, 0.1596], ["Nb", 0.4333, 0.6203, 0.0547], ["O", 0.042, 0.1947, 0.9235], ["O", 0.5405, 0.179, 0.118], ["O", 0.5125, 0.7437, 0.1418], ["O", 0.129, 0.0107, 0.8093], ["O", 0.1409, 0.1511, 0.6173], ["O", 0.7385, 0.1649, 0.4544], ["O", 0.0439, 0.4407, 0.9027], ["Mg", 0.0683, 0.6733, 0.6466], ["Mg", 0.2712, 0.5368, 0.5778], ["Mg", 0.151, 0.0735, 0.9764], ["Nb", 0.0371, 0.3248, 0.0209], ["O", 0.999, 0.3428, 0.5626], ["O", 0.1882, 0.318, 0.0825], ["O", 0.8554, 0.5746, 0.8028], ["O", 0.4915, 0.7997, 0.6126], ["O", 0.3281, 0.9523, 0.1827], ["O", 0.568, 0.5298, 0.9955], ["O", 0.9988, 0.5973, 0.3432], ["Mg", 0.1251, 0.6607, 0.0824], ["Mg", 0.1041, 0.8226, 0.8612], ["O", 0.6636, 0.4007, 0.8241], ["O", 0.7322, 0.8325, 0.1196], ["Mg", 0.9459, 0.5666, 0.9692], ["Nb", 0.0918, 0.0379, 0.4788], ["Nb", 0.4276, 0.5988, 0.3665], ["Nb", 0.6453, 0.072, 0.3333], ["Nb", 0.5152, 0.3376, 0.2759], ["Nb", 0.4522, 0.0509, 0.0893], ["O", 0.9874, 0.793, 0.7328], ["O", 0.433, 0.5883, 0.5281]]}, "structure_after_r2scan": {"lattice_angstrom": [[11.212, 0.111, -0.045], [0.111, 11.347, 0.074], [-0.045, 0.074, 11.528]], "sites_fractional": [["O", 0.2775, 0.5368, 0.3482], ["Mg", 0.9497, 0.1216, 0.2334], ["O", 0.654, 0.1307, 0.7257], ["O", 0.862, 0.9346, 0.915], ["Mg", 0.7442, 0.0395, 0.6018], ["O", 0.958, 0.9531, 0.1695], ["Mg", 0.7292, 0.2265, 0.1021], ["O", 0.1134, 0.9517, 0.3464], ["O", 0.3227, 0.121, 0.0109], ["Mg", 0.1619, 0.6776, 0.3655], ["O", 0.4853, 0.2799, 0.889], ["O", 0.9584, 0.9618, 0.5357], ["O", 0.1482, 0.6474, 0.9083], ["O", 0.6481, 0.9535, 0.457], ["O", 0.9585, 0.726, 0.0285], ["O", 0.7532, 0.2026, 0.9366], ["O", 0.2497, 0.3343, 0.8186], ["O", 0.792, 0.5219, 0.014], ["Mg", 0.9402, 0.4681, 0.6878], ["Mg", 0.696, 0.7583, 0.2664], ["O", 0.5623, 0.584, 0.7694], ["O", 0.3575, 0.4766, 0.9477], ["O", 0.1903, 0.6851, 0.5354], ["O", 0.1174, 0.3594, 0.3145], ["O", 0.3764, 0.1028, 0.7307], ["Mg", 0.3242, 0.2681, 0.6772], ["Nb", 0.8784, 0.8665, 0.0573], ["O", 0.2545, 0.3649, 0.5473], ["Mg", 0.5895, 0.8194, 0.9987], ["Mg", 0.4411, 0.8447, 0.2676], ["O", 0.5598, 0.7475, 0.3744], ["Nb", 0.6314, 0.7765, 0.5305], ["O", 0.4962, 0.5291, 0.2183], ["Mg", 0.96, 0.4355, 0.2546], ["Nb", 0.8513, 0.5959, 0.4152], ["O", 0.6797, 0.6191, 0.5406], ["O", 0.4349, 0.7302, 0.9322], ["Mg", 0.897, 0.8074, 0.5662], ["O", 0.1387, 0.9002, 0.0158], ["Nb", 0.842, 0.2794, 0.5137], ["O", 0.6612, 0.3545, 0.1939], ["O", 0.9039, 0.3254, 0.7836], ["O", 0.5305, 0.43, 0.4094], ["Nb", 0.2514, 0.9995, 0.7054], ["O", 0.8038, 0.7655, 0.4174], ["Nb", 0.2016, 0.5012, 0.8377], ["O", 0.9236, 0.6205, 0.5682], ["Mg", 0.3215, 0.7944, 0.5301], ["O", 0.467, 0.3747, 0.6739], ["Mg", 0.6765, 0.5161, 0.143], ["Mg", 0.3337, 0.2937, 0.9759], ["O", 0.767, 0.1044, 0.2302], ["O", 0.7367, 0.3657, 0.603], ["O", 0.2844, 0.8442, 0.7542], ["O", 0.9878, 0.1711, 0.4123], ["Nb", 0.1357, 0.293, 0.4642], ["Mg", 0.8297, 0.8139, 0.7954], ["O", 0.8484, 0.4114, 0.3987], ["O", 0.3613, 0.3265, 0.2234], ["O", 0.7581, 0.5963, 0.2697], ["O", 0.2821, 0.6012, 0.1202], ["O", 0.3371, 0.7518, 0.3634], ["Mg", 0.2243, 0.4556, 0.2007], ["Nb", 0.4812, 0.4356, 0.8216], ["O", 0.0455, 0.4997, 0.118], ["O", 0.7451, 0.8532, 0.6417], ["O", 0.1331, 0.7668, 0.2181], ["Nb", 0.7111, 0.573, 0.8752], ["O", 0.2188, 0.1623, 0.4022], ["O", 0.2335, 0.9479, 0.5479], ["Mg", 0.0193, 0.1844, 0.7489], ["Mg", 0.4277, 0.7137, 0.7626], ["Mg", 0.225, 0.2133, 0.2348], ["O", 0.5472, 0.9766, 0.2361], ["O", 0.1152, 0.5153, 0.6966], ["O", 0.8654, 0.1626, 0.6529], ["O", 0.5327, 0.1907, 0.3582], ["O", 0.9211, 0.2867, 0.1456], ["O", 0.5306, 0.9854, 0.9645], ["Mg", 0.5801, 0.4737, 0.5741], ["Nb", 0.7542, 0.2561, 0.7871], ["Mg", 0.5224, 0.1159, 0.8333], ["Nb", 0.1521, 0.9251, 0.1794], ["O", 0.3341, 0.5626, 0.7455], ["O", 0.6993, 0.7402, 0.8895], ["O", 0.1193, 0.102, 0.1601], ["Nb", 0.4319, 0.6222, 0.055], ["O", 0.0411, 0.1988, 0.9301], ["O", 0.5367, 0.1821, 0.1204], ["O", 0.5087, 0.7465, 0.1408], ["O", 0.1288, 0.0207, 0.8107], ["O", 0.1422, 0.1462, 0.6175], ["O", 0.7463, 0.1575, 0.4569], ["O", 0.048, 0.4378, 0.9066], ["Mg", 0.0706, 0.673, 0.6491], ["Mg", 0.2734, 0.5337, 0.5817], ["Mg", 0.1526, 0.0738, 0.9775], ["Nb", 0.0383, 0.3254, 0.0293], ["O", 0.001, 0.3431, 0.5634], ["O", 0.1944, 0.317, 0.0832], ["O", 0.8583, 0.58, 0.8015], ["O", 0.4875, 0.7975, 0.6109], ["O", 0.3246, 0.955, 0.1826], ["O", 0.5696, 0.533, 0.9973], ["O", 0.9983, 0.5932, 0.3471], ["Mg", 0.1215, 0.6642, 0.084], ["Mg", 0.1155, 0.8259, 0.8553], ["O", 0.6656, 0.4039, 0.8213], ["O", 0.7286, 0.8353, 0.1171], ["Mg", 0.9506, 0.5691, 0.9643], ["Nb", 0.087, 0.0356, 0.4785], ["Nb", 0.4283, 0.5984, 0.3653], ["Nb", 0.6473, 0.0704, 0.3378], ["Nb", 0.5186, 0.3406, 0.2763], ["Nb", 0.4542, 0.0507, 0.092], ["O", 0.9925, 0.7973, 0.7304], ["O", 0.4329, 0.5857, 0.5256]]}, "run_times": ["r²SCAN and HSE06 on the channel's crystal in our DFT code (4 atoms): 11 s on 16 vCPUs (Intel Xeon).", "melt, quench and vibrations of the glass with PET-MAD, 6 runs (117 atoms): 2,154 to 2,867 s each on 4 vCPUs (AMD EPYC).", "r²SCAN relaxation of the glass in our DFT code, 6 runs (117 atoms): 114 to 798 s each on 16 vCPUs (AMD EPYC, Intel Xeon).", "levels of the glass in our DFT code, once with HSE06 and twice with dielectric-dependent PBE0, 6 runs (117 atoms): 265 to 1,353 s each on 16 vCPUs (AMD EPYC, Intel Xeon).", "melt and quench of the insulator on the channel with PET-MAD, 10 runs (294 atoms): 858 to 2,534 s each on 16 vCPUs (AMD EPYC, Intel Xeon).", "r²SCAN relaxation of the stack in our DFT code, 10 runs (384 atoms): 367 to 1,174 s each on 16 vCPUs (AMD EPYC, Intel Xeon)."]}